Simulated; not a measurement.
{"series": "elimination from an adsorbed fragment, as the crystal changes (reaction: GeH₂* → Ge* + H₂(g); face: (001)-2×1; cover of the other sites: none; site: neighbouring atoms of two dimers in one row, bridged)", "what_changes": "the crystal", "about": "These values are gathered from the members' own records, and the series may have further members that aren't given here. A pair of members is compared in the methods that have both. The methods disagree on it if two put it in opposite orders, each by more than any stated margin, and it's otherwise too close to tell if one is within that margin. Signs are counted likewise. A percentage is null where the mean size is within the margin. Agreement between methods doesn't show that they're right.", "quantities": [{"quantity": "the barrier from the lowest earlier minimum on the surface to the saddle, in eV", "methods_and_checks": ["Plane-wave PAW DFT on slabs in the DFT code, with no zero-point terms. A learned potential proposed the structures, r²SCAN+rVV10 converged them, and any other method is a single point on those. This sort of step hasn't been checked against measurements. Where 17 of our saddles' energies from the gas were set against experiments, mostly for small molecules on silicon and metals, r²SCAN+rVV10 was off by 0.38 eV on average (70% of their mean size), and too low in 16. On the same structures the error was 0.30 eV (55%) in rev-vdW-DF2, 0.28 eV (51%) in RPBE. RPBE has no dispersion term, so can put a state that dispersion binds, as it does a large adsorbed molecule, far too high. The methods' agreement is therefore also counted without it."], "members": [{"member": "Ge, bridging neighbouring atoms of two dimers in one row (Ge and Ge)", "note": "Its own record lists a doubt. In its lowest product a fragment is also bonded to a further atom of the surface, and other members may have missed such a form.", "r²SCAN+rVV10": 1.39, "HSE06-D3(BJ)": 1.4, "rev-vdW-DF2": 1.19, "RPBE": 1.24}, {"member": "Si, bridging neighbouring atoms of two dimers in one row (Si and Si)", "note": "Its own record lists a doubt.", "r²SCAN+rVV10": 1.74, "HSE06-D3(BJ)": 1.81, "rev-vdW-DF2": 1.58, "RPBE": 1.64}], "agreement": {"margin": 0.03, "all methods but RPBE": {"on_each_member's_sign": {"agree": 2, "disagree": 0}, "on_each_pair's_order": {"agree": 1, "disagree": 0}}, "all methods": {"on_each_member's_sign": {"agree": 2, "disagree": 0}, "on_each_pair's_order": {"agree": 1, "disagree": 0}}, "HSE06-D3(BJ) against r²SCAN+rVV10": {"on_each_member's_sign": {"agree": 2, "disagree": 0}, "on_each_pair's_order": {"agree": 1, "disagree": 0}, "mean_difference": 0.04, "mean_absolute_difference_as_percent_of_the_mean_size": 2.6, "mean_absolute_difference_in_changes_between_members_as_percent_of_their_mean_size": 17.1}, "rev-vdW-DF2 against r²SCAN+rVV10": {"on_each_member's_sign": {"agree": 2, "disagree": 0}, "on_each_pair's_order": {"agree": 1, "disagree": 0}, "mean_difference": -0.18, "mean_absolute_difference_as_percent_of_the_mean_size": 11.5, "mean_absolute_difference_in_changes_between_members_as_percent_of_their_mean_size": 11.4}, "RPBE against r²SCAN+rVV10": {"on_each_member's_sign": {"agree": 2, "disagree": 0}, "on_each_pair's_order": {"agree": 1, "disagree": 0}, "mean_difference": -0.125, "mean_absolute_difference_as_percent_of_the_mean_size": 8.0, "mean_absolute_difference_in_changes_between_members_as_percent_of_their_mean_size": 14.3}}}, {"quantity": "the largest rise on the whole way from the reactants to the products, any desorption included, in eV", "methods_and_checks": ["Plane-wave PAW DFT on slabs in the DFT code, with no zero-point terms. A learned potential proposed the structures, r²SCAN+rVV10 converged them, and any other method is a single point on those. This sort of step hasn't been checked against measurements. Where 17 of our saddles' energies from the gas were set against experiments, mostly for small molecules on silicon and metals, r²SCAN+rVV10 was off by 0.38 eV on average (70% of their mean size), and too low in 16. On the same structures the error was 0.30 eV (55%) in rev-vdW-DF2, 0.28 eV (51%) in RPBE. RPBE has no dispersion term, so can put a state that dispersion binds, as it does a large adsorbed molecule, far too high. The methods' agreement is therefore also counted without it."], "members": [{"member": "Ge, bridging neighbouring atoms of two dimers in one row (Ge and Ge)", "note": "Its own record lists a doubt. In its lowest product a fragment is also bonded to a further atom of the surface, and other members may have missed such a form.", "r²SCAN+rVV10": 1.39, "HSE06-D3(BJ)": 1.4, "rev-vdW-DF2": 1.19, "RPBE": 1.24}, {"member": "Si, bridging neighbouring atoms of two dimers in one row (Si and Si)", "note": "Its own record lists a doubt.", "r²SCAN+rVV10": 1.74, "HSE06-D3(BJ)": 1.81, "rev-vdW-DF2": 1.58, "RPBE": 1.64}], "agreement": {"margin": 0.03, "all methods but RPBE": {"on_each_member's_sign": {"agree": 2, "disagree": 0}, "on_each_pair's_order": {"agree": 1, "disagree": 0}}, "all methods": {"on_each_member's_sign": {"agree": 2, "disagree": 0}, "on_each_pair's_order": {"agree": 1, "disagree": 0}}, "HSE06-D3(BJ) against r²SCAN+rVV10": {"on_each_member's_sign": {"agree": 2, "disagree": 0}, "on_each_pair's_order": {"agree": 1, "disagree": 0}, "mean_difference": 0.04, "mean_absolute_difference_as_percent_of_the_mean_size": 2.6, "mean_absolute_difference_in_changes_between_members_as_percent_of_their_mean_size": 17.1}, "rev-vdW-DF2 against r²SCAN+rVV10": {"on_each_member's_sign": {"agree": 2, "disagree": 0}, "on_each_pair's_order": {"agree": 1, "disagree": 0}, "mean_difference": -0.18, "mean_absolute_difference_as_percent_of_the_mean_size": 11.5, "mean_absolute_difference_in_changes_between_members_as_percent_of_their_mean_size": 11.4}, "RPBE against r²SCAN+rVV10": {"on_each_member's_sign": {"agree": 2, "disagree": 0}, "on_each_pair's_order": {"agree": 1, "disagree": 0}, "mean_difference": -0.125, "mean_absolute_difference_as_percent_of_the_mean_size": 8.0, "mean_absolute_difference_in_changes_between_members_as_percent_of_their_mean_size": 14.3}}}]}